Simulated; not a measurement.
{"formula": "CrBr2", "space_group": "C2/m", "property": "magnetic ordering temperature, exchange couplings and magnons", "method": {"name": "r²SCAN+U+rVV10 (U = 1 eV on Cr) fit to collinear orders' energies, with a classical Monte Carlo", "program": "The DFT code and UppASD 6.0.2", "known_error": "On oxides and fluorides with a U it was mostly too low, and came within a quarter of the measured ordering temperature for 7 of 9 in our first test but only 1 of 11 in a second, where it gave 0.1 to 2 times the measured one, and it was far too high for a ferromagnetic iodide."}, "notes": ["These values belong to the calculated collinear order, which may well not be the real one, and another order would have others.", "The couplings are from the energies of collinear orders, with the relaxed crystal held. 26 runs were made, in cells of up to 12 atoms. The k-meshes have 30 to 60 points. The order's distortion, which is averaged out of the structure, is left out of these runs too. It lowers the calculated order, so the model can understate that order's stability and its ordering temperature.", "The model leaves out anisotropy, which can hold a collinear order against a small gain.", "The Curie–Weiss temperature is much rougher than an ordering temperature, and can have the wrong sign where couplings compete.", "A coupling's neighbours are the number of such pairs that an atom of its first site has, on average.", "With the same couplings, quantum spins S would have mean-field and Curie–Weiss temperatures (S + 1)/S times as large as these classical ones.", "With a U the couplings and magnons may still be too strong. Classical spins order too low, which can hide that in the temperature.", "The remaining notes are on the crystal's structure and ground state.", "In our tests on five chlorides and bromides, the gap in r²SCAN with a U was up to 1.5 eV too narrow.", "r²SCAN+U+rVV10 can choose the wrong magnetic order, or give one to a crystal that really has none."], "caution": "Some of these results are doubtful; see the notes after them.", "structure": {"cell": {"a": 7.079, "b": 3.64, "c": 6.235, "beta": 94.61}, "sites": [["Cr", "2a", 0, 0, 0], ["Br", "4i", 0.3511, 0, 0.756]], "relaxed_in": "r²SCAN+U+rVV10 (U = 1 eV on Cr)", "starting_structure": "a calculated one from the Materials Project"}, "values": {"neel_temperature_K": null, "mean_field_temperature_K": null, "curie_weiss_temperature_K": -59, "model_keeps_the_order": false, "magnon_bandwidth_meV": null, "mean_spins_with_what_they_induce_μB": {"Cr": 4.0}, "chief_couplings": [{"pair": "Cr–Cr", "distance_Å": 3.64, "neighbours": 2, "spins": "half opposed", "J_meV": -2.27}, {"pair": "Cr–Cr", "distance_Å": 3.98, "neighbours": 4, "spins": "75% opposed", "J_meV": -2.42}, {"pair": "Cr–Cr", "distance_Å": 7.28, "neighbours": 2, "spins": "opposed", "J_meV": -0.48}]}, "measured": ["Measured: Curie-Weiss temperature -173 K (with the field in the plane of the layers, from the magnetic susceptibility, on a single crystal)."], "ground_state": {"method": "r²SCAN+U+rVV10", "program": "dft", "energy_above_hull_meV_per_atom": 0, "magnetic_order": "antiferromagnetic"}, "notes_on_the_results": {"notes": ["They are fitted to E = −Σ J e·e over pairs of unit vectors, so a positive J favours parallel spins. There are 8 couplings, out to 7.3 Å, which take in those of longer bonds. Of the couplings, 5 are too small to tell from none, and taken as none. The fit misses the energies by 0.23 meV per spin, where those energies span 11 meV per spin. With only 7 of the couplings it misses by 0.41, so the others may be standing in for something else, and the results are rough.", "All of one atom's couplings add up to: Cr +5.80 meV. In such a sum each counts as positive where it favours this order. In the model, parallel spins lie 10 meV per spin above this order, with the structure held.", "Cooled in UppASD, the model ends in a spiral or canted state, 1.1 meV per spin below this order. That gain is 26.7% of the cooled state's energy. In that state the Cr–Cr pairs at 3.64 Å that are parallel in this order have a mean cosine of −0.19, and the Cr–Cr pairs at 3.98 Å that are parallel in this order have a mean cosine of −0.65.", "In a classical Monte Carlo (UppASD) the cooled state orders at 11 K, against 31 K in mean field. Since that state isn't the collinear order that was calculated, neither of its temperatures is given as a value. In one direction its order has next to no stiffness, since its layers or chains are hardly coupled or since couplings cancel, and a lone layer or chain of such spins never quite orders. So the Monte Carlo's figure is only an estimate: the temperature at which the order spreads across the finite sample that was simulated, or across one of its layers. Whether and where the real crystal orders would depend on its anisotropy and on quantum fluctuations, which are left out.", "The remaining notes are on the crystal's structure and ground state.", "The lowest calculated mixture of competing phases rests on the fitted energy of Cr, with which that metal's compounds are usually off by 0.1 eV for each of its atoms, and seldom by over 0.3. Alloys and other metal-rich compounds of Cr are left out in r²SCAN+U+rVV10, and one of them might lower the mixture.", "In its magnetic order, a distortion strains the crystal by up to 0.2% and shifts atoms by up to 0.02 Å, which is averaged out in the structure that is given."]}, "run_times": {"this_property": ["r²SCAN+U+rVV10 single point, 8 runs (12 atoms, spin-polarised): from 7 s to 10 s (both of those: 36 k-points) on 16 vCPUs (AMD EPYC), summing to 70 s.", "r²SCAN+U+rVV10 single point, 18 runs (spin-polarised): from 9 s (6 atoms, 60 k-points) to 27 s (12 atoms, 30 k-points) on 4 vCPUs (AMD EPYC), summing to 4.6 min.", "UppASD, classical Heisenberg Monte Carlo temperature scan with the model's ground state (4 spins and 16 couplings per cell, supercells of some thousands of spins): 91 s on 16 vCPUs (AMD EPYC).", "Together these used 61 vCPU-minutes."]}}